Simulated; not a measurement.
{"formula": "Y(CO3)2", "space_group": "I-42d", "property": "magnetic moments under pressure", "method": {"name": "r²SCAN, from cells of slightly less and more volume with the shape and atoms relaxed, at 0 K", "program": "dft", "known_error": "In our tests of r²SCAN on three strongly magnetic metals, the net moment's fall with pressure was within 12% of the measured one in two of them, but three times too small in YFe₂, and in 29 crystals whose d ln m/d ln V was 1 or more, another meta-GGA found no magnetic order in half, and typically differed by a factor of two in the rest."}, "notes": ["The remaining notes are on the crystal's structure and ground state.", "r²SCAN can give a metal moments that are too large, or that the real one lacks, and can choose the wrong order."], "caution": "Some of these results are doubtful; see the notes after them.", "structure": {"cell": {"a": 7.811, "c": 6.809}, "sites": [["Y", "4a", 0, 0, 0], ["C", "8d", 0.3127, 0.25, 0.125], ["O", "8d", 0.1482, 0.25, 0.125], ["O", "16e", 0.1058, 0.1436, 0.7291]], "relaxed_in": "r²SCAN", "starting_structure": "a calculated one from the Alexandria database"}, "values": {"log_moment_slope_with_log_volume": 0.11, "hydrostatic_bulk_modulus_GPa": 92.0}, "ground_state": {"method": "r²SCAN", "program": "dft", "energy_above_hull_meV_per_atom": 128, "magnetic_order": "ferromagnetic", "kind_of_order_is_decided_in_this_method": false}, "notes_on_the_results": {"notes": ["With 2% less and more volume (steps of 0.02 in ln V), and the shape and atoms relaxed, in the same magnetic order, the pressure changes by +1.73 and −1.95 GPa, which is a bulk modulus of 92.0 GPa. Each 1% of volume changes a by 0.02% and c by 0.96%.", "The integral of the spin density's size, which is 0.13 μB per atom, changes by −0.20% when squeezed and by +0.24% when stretched, so d ln m/d ln V is 0.11. The net moment doesn't change.", "Its elastic constants didn't settle whether the structure is mechanically stable, and these results are for it with its symmetry kept.", "The remaining notes are on the crystal's structure and ground state.", "The magnetic order is undecided, since a rougher run with opposed spins, which are slight within the atomic spheres, ended near or below parallel spins and wasn't followed up.", "The crystal's carriers and moments are those of holes in its anions' p bands. A functional without exact exchange spreads such holes too far, and so can a hybrid on the same symmetric structure. A real crystal would probably trap them, on single anions or in bonds between two, and not be a magnetic metal."]}, "run_times": {"this_property": ["r²SCAN relaxation in a fixed cell, 7 runs (18 atoms, 8×8×8 k-mesh, spin-polarised): from 32 s (4 steps) to 58 s (5 steps) on 16 vCPUs, summing to 5.1 min."]}}